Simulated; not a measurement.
{"formula": "Cs2MgGeS4", "space_group": "Fddd", "property": "relaxed structure and formation energy", "method": {"name": "r²SCAN+rVV10", "program": "dft"}, "notes": ["A learned potential took the relaxation's first steps, and DFT finished it. No distortion of lower symmetry was looked for, except any that an order of spins or orbitals brings, so the crystal may be unstable against one.", "The hull is built from a list of measured and predicted phases of these elements, in the same method. Most of those were relaxed by a learned potential and then loosely by DFT, which in a few left the potential's cell as it was.", "The formation energy is relative to bcc Cs, hcp Mg, diamond Ge and orthorhombic S₈.", "Our list of phases has no other structure of this formula, so none was compared.", "The gap in r²SCAN+rVV10 is typically 20 to 30% too narrow, by our tests."], "values": {"formation_energy_eV_per_atom": -1.263, "energy_above_hull_meV_per_atom": 34, "cohesive_energy_eV_per_atom": 3.73, "band_gap_eV": 3.21, "gap_is_direct": true, "least_direct_gap_eV": 3.21, "density_g_per_cm3": 3.27, "volume_Å3_per_atom": 31.2, "magnetic_order": "none", "dimensions_of_bonding": 3, "is_polar": false, "nearest_neighbours_Å": {"Ge–S": 2.23, "Mg–S": 2.42, "Cs–S": 3.58}, "neighbours": {"Cs": "8 S at 3.58 to 3.82 Å", "Mg": "4 S at 2.42 Å [MgS₄ tetrahedron, angles 95 to 118°]", "Ge": "4 S at 2.23 Å [GeS₄ tetrahedron, angles 106 to 112°]", "S": "1 Ge at 2.23 Å, 1 Mg at 2.42 Å and 4 Cs at 3.58 to 3.82 Å"}, "shortest_distances_of_other_pairs_Å": {"Mg–Ge": 2.98}, "lowest_mixture_of_other_formulas": [{"formula": "Cs2GeS3", "space_group": "C2/m", "share_of_atoms": 0.75, "formation_energy_eV_per_atom": -1.163, "structure_is_by_analogy": true}, {"formula": "MgS", "space_group": "Fm-3m", "share_of_atoms": 0.25, "formation_energy_eV_per_atom": -1.699, "structure_is_from": "the Materials Project"}], "energy_above_that_mixture_meV_per_atom": 34}, "structure": {"origin_choice": 2, "cell": {"a": 5.957, "b": 13.587, "c": 24.667}, "sites": [["Cs", "16g", 0.125, 0.125, 0.3018], ["Mg", "8a", 0.125, 0.125, 0.125], ["Ge", "8b", 0.125, 0.125, 0.625], ["S", "32h", 0.0999, 0.2816, 0.8246]], "relaxed_in": "r²SCAN+rVV10", "before_relaxation": {"source": "a calculated one from the Alexandria database", "space_group": "Fddd", "origin_choice": 2, "cell": {"a": 6.032, "b": 14.234, "c": 25.377}, "sites": [["Cs", "16g", 0.125, 0.125, 0.3029], ["Mg", "8a", 0.125, 0.125, 0.125], ["Ge", "8b", 0.125, 0.125, 0.625], ["S", "32h", 0.0998, 0.2842, 0.8261]]}}, "notes_on_the_results": {"notes": ["Through its 4 S, Mg shares edges with 2 Ge. Through its 4 S, Ge shares edges with 2 Mg. That count leaves out Cs.", "No moments survive from a start with parallel spins.", "The band gap is direct, at Γ."], "on_the_method": {"known_error": "On compounds with a large volume per atom in our tests, it missed measured formation enthalpies by 0.06 eV per atom and volumes by 1.7% on average. Its competing phases and elements may have used any of our builds. Put on one zero, their energies agreed within 0.13 meV per atom in nine of ten, but about one magnetic run in fifty ended in another state."}}, "run_times": {"relaxation_and_ground_state": ["The learned potential PET-MAD, first guess at the structure, which DFT may not use (16 atoms): 11 s on 4 vCPUs (Intel Xeon).", "r²SCAN+rVV10 single point (16 atoms, 20 k-points, spin-polarised): 24 s on 4 vCPUs (Intel Xeon).", "r²SCAN+rVV10 single point (16 atoms, 80 k-points): 5 s on 16 vCPUs (AMD EPYC).", "r²SCAN+rVV10 relaxation (16 atoms, 20 k-points, 6 steps): 12 s on 16 vCPUs (Intel Xeon).", "r²SCAN+rVV10 single point with band energies (16 atoms, 20 k-points, bands at 45 k-points): 17 s on 16 vCPUs (Intel Xeon).", "r²SCAN+rVV10 single point with band energies (16 atoms, 20 k-points, bands at 4 k-points): 20 s on 4 vCPUs (Intel Xeon).", "Together these used 13 vCPU-minutes."]}}